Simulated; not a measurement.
{"material": "amorphous HfSiO₄", "defect": "Ta in place of Hf", "method": "These results are calculated by density functional theory, in the hybrid HSE06 unless a key names another functional. The film is modelled by 6 periodic cells, with no surface, which were chosen from 8 for a low energy, a wide gap and few dangling bonds. First the learned potential PET-MAD-S 1.6 quenched them from the melt at about 70 K/ps, with springs to keep hot anions from pairing. r²SCAN then aged each by keeping whichever of over 100 local disturbances lowered it, and r²SCAN+rVV10 relaxed it to zero stress. Plain r²SCAN then relaxed its atoms once more. Each site is a random Hf atom of a cell. The film only relaxes about the defect, and isn't melted or annealed with it, so an impurity that was there during growth may be bonded otherwise. Our plane-wave PAW DFT code relaxed each charge at fixed volume and spin, first in r²SCAN (500 eV) from distorted starts and from the neighbouring charges' structures, and then in HSE06 (450 eV) from the best of those, at Γ. Spin–orbit coupling and zero-point motion are left out. Charged cells have Kumagai and Oba's correction, and vertical levels that of Gake et al., both in our own code, with the film's dielectric constants from perturbation theory in r²SCAN, at Γ in one to three of its cells.", "known_error": "In our tests, mostly on vacancies, H and main-group guests in oxides and nitrides, a site's thermodynamic level in HSE06 moved by 0.05 eV in VASP at the same structures (root mean square), by 0.2 in a cell four times as large, and by 0.2 with 60% more starts, which moved a mean of six sites by 0.1. Most hardly moved, and a few by 1 eV or more. Those starts moved HSE06's vertical levels by 0.4 eV, and formation energies in both HSE06 and r²SCAN by 0.2, apart from two sites in Si₃N₄. Where we compared them, HSE06's gaps of such cells lay from about 1.5 eV under measured ones (SiO₂ and AlN) to about 1 over (Nb₂O₅), so whether a level near an edge is in a real film's gap isn't settled.", "check_against_measurements": "In HSE06, eleven vertical levels in amorphous oxides were 0.9 eV from measured absorption, photoemission and detrapping energies (root mean square), which misses our bar of 0.6, though an absorption also has the attraction that these leave out. The error in a change was 1.2 eV, against 2.1 for predicting none. HSE06's thermodynamic levels in two silicate glasses failed against redox potentials in melts: under 80% of pairs were in order, and changes were worse than predicting none. A melt compensates each charge and these cells don't, and the errors follow the defect's charge, by about 1 eV for each unit.", "definitions": "A level is the Fermi level at which two relaxed charges are equal in energy, whatever barrier lies between them. A vertical level keeps the atoms of its first charge, and has no attraction between electron and hole. Each method's edges are its own highest filled and lowest empty levels of the same cell with nothing added. They can be tail states, and they and the film's own traps can lie on the miscoordinated atoms that a fast quench leaves. U is the level at which a charge gains an electron less that at which it loses one. It is given only at sites where every carrier is on or beside the defect, and the spin on the Ta changes in both steps with no bond between anions made or broken, so its mean needn't be the difference of the mean levels. A carrier counts as spread if under about half of it lies in a sphere of 15 atoms' volume. So small a cell can't hold a shallow, hydrogen-like state. A state with no unpaired electron is spin-restricted. Each method has its own state of each charge, which is the lowest that it found, except that one with a spread carrier has to be 0.7 eV lower to count, and one with a carrier trapped elsewhere 0.5 eV. Charges that weren't tried can be lower, as the film itself can trap further carriers. A bond is any contact within 0.45 Å of the covalent radii's sum that no third atom bridges at over 80°. Formation energies have the Fermi level at the method's own valence edge, and exchange atoms with bcc Ta and hcp Hf. They leave out what the glass itself gained, where undoing the defect shows a gain. If the Ta held all the change, its formal valence would be the charge plus 4. An atom's spin or share is that in its Voronoi cell.", "charges_tried": ["+1", "0", "−1"], "site": "3 of 6", "place_angstrom": [2.53, 3.62, 5.85], "bonds_of_the_Hf_that_was_there_in_r2scan": "O at 1.91, O at 1.98, O at 2.08, O at 2.13, O at 2.25, O at 2.28 Å", "the_host_cells_atoms_by_number_of_bonds_in_r2scan": {"Hf": {"5": 3, "6": 9, "7": 6}, "O": {"2": 35, "3": 35, "4": 2}, "Si": {"4": 18}}, "structure_before_relaxing_made_from_the_r2scan_host": {"lattice_angstrom": [[11.518, -0.113, 0.34], [-0.113, 11.461, 0.199], [0.34, 0.199, 11.289]], "positions_angstrom": {"Hf1": [7.66, 9.2, 2.18], "Hf2": [6.88, 6.23, 3.73], "Hf3": [9.66, 10.24, 7.6], "Hf4": [7.88, 3.55, 4.8], "Hf5": [10.28, 5.76, 9.98], "Hf6": [1.87, 8.16, 2.47], "Hf7": [10.61, 1.58, 5.61], "Hf8": [9.3, 8.92, 10.45], "Hf9": [7.27, 6.75, 11.38], "Hf10": [7.3, 0.22, 5.04], "Hf11": [1.2, 1.51, 1.29], "Hf12": [2.42, 6.29, 8.42], "Hf13": [11.29, 7.45, 7.28], "Hf14": [5.84, 5.38, 6.86], "Hf15": [1.48, 0.86, 7.5], "Hf16": [9.59, 0.59, 2.69], "Hf17": [4.98, 1.98, 6.75], "O18": [6.54, 9.59, 6.0], "O19": [5.34, 0.03, 6.17], "O20": [5.98, 5.49, 8.83], "O21": [7.21, 1.67, 10.68], "O22": [5.86, 9.75, 2.57], "O23": [10.62, 7.07, 11.47], "O24": [10.53, 7.1, 2.91], "O25": [0.44, 6.56, 8.76], "O26": [6.72, 6.99, 5.91], "O27": [11.37, 9.42, 6.47], "O28": [9.76, 3.47, 5.84], "O29": [6.53, 2.09, 5.36], "O30": [7.47, 4.14, 2.76], "O31": [2.27, 10.68, 8.38], "O32": [4.5, 3.94, 6.6], "O33": [4.78, 9.69, 8.24], "O34": [9.92, 5.5, 7.9], "O35": [4.1, 11.14, 3.84], "O36": [10.92, 6.75, 5.5], "O37": [9.6, 9.0, 1.24], "O38": [0.94, 3.48, 1.36], "O39": [8.79, 10.44, 9.35], "O40": [4.07, 6.64, 6.83], "O41": [8.59, 7.06, 9.86], "O42": [3.47, 5.2, 9.66], "O43": [3.64, 10.18, 10.57], "O44": [4.86, 0.98, 9.79], "O45": [3.94, 9.11, 5.83], "O46": [4.98, 6.28, 3.23], "O47": [0.95, 9.36, 3.75], "O48": [2.9, 8.11, 9.14], "O49": [2.88, 7.24, 4.4], "O50": [5.47, 6.03, 11.29], "O51": [6.28, 4.71, 4.91], "O52": [9.72, 2.86, 8.24], "O53": [4.51, 0.02, 1.01], "O54": [0.67, 8.42, 0.95], "O55": [7.76, 8.18, 4.07], "O56": [0.88, 2.35, 5.79], "O57": [3.36, 9.27, 2.07], "O58": [7.47, 6.99, 1.95], "O59": [11.11, 0.34, 1.5], "O60": [1.78, 7.71, 6.72], "O61": [3.01, 4.6, 4.2], "O62": [3.63, 1.87, 4.95], "O63": [3.06, 2.02, 7.4], "O64": [8.87, 5.54, 4.36], "O65": [5.37, 3.51, 10.48], "O66": [1.83, 4.95, 7.04], "O67": [8.08, 4.77, 0.2], "O68": [8.18, 10.69, 3.71], "O69": [2.5, 6.3, 2.16], "O70": [0.56, 1.94, 8.87], "O71": [9.82, 1.42, 10.4], "O72": [8.67, 0.18, 6.36], "O73": [10.49, 8.63, 8.75], "O74": [10.81, 3.91, 10.33], "O75": [2.63, 1.03, 11.13], "O76": [8.84, 8.62, 6.59], "O77": [10.95, 2.26, 3.45], "O78": [10.83, 11.32, 4.65], "O79": [7.52, 8.84, 11.43], "O80": [8.19, 11.25, 1.25], "O81": [11.07, 0.33, 7.19], "O82": [8.67, 1.66, 4.22], "O83": [1.79, 11.28, 5.4], "O84": [9.98, 4.26, 1.9], "O85": [8.54, 2.22, 1.32], "O86": [6.26, 2.34, 8.23], "O87": [11.47, 4.84, 3.86], "O88": [7.74, 4.32, 6.9], "O89": [2.12, 1.01, 2.9], "Si90": [3.19, 7.68, 5.93], "Si91": [7.57, 8.34, 5.68], "Si92": [10.4, 6.05, 4.17], "Si93": [11.27, 3.71, 2.73], "Si94": [9.3, 4.13, 7.3], "Si95": [10.69, 7.78, 1.45], "Si96": [8.47, 3.89, 1.51], "Si97": [5.95, 2.17, 9.79], "Si98": [3.33, 9.64, 9.08], "Si99": [4.42, 10.41, 2.42], "Si100": [5.05, 9.92, 6.68], "Si101": [5.02, 5.05, 10.07], "Si102": [3.41, 5.94, 3.43], "Si103": [0.46, 10.37, 4.87], "Si104": [4.0, 0.22, 10.91], "Si105": [8.57, 1.3, 11.39], "Si106": [2.99, 0.63, 4.18], "Si107": [10.66, 2.5, 9.55], "Ta108": [2.53, 3.62, 5.85]}}, "gap_in_hse06_ev": 6.04, "gap_in_r2scan_ev": 4.88, "levels": [{"charges": "+1/0", "above_valence_edge_in_hse06_ev": 5.16, "below_conduction_edge_in_hse06_ev": 0.87, "above_valence_edge_in_r2scan_ev": 4.35}, {"charges": "0/−1", "above_valence_edge_in_hse06_ev": 5.42, "below_conduction_edge_in_hse06_ev": 0.62, "above_valence_edge_in_r2scan_ev": 4.48}], "vertical_levels": [{"from_charge": "0", "to_charge": "+1", "above_valence_edge_in_hse06_ev": 3.78, "below_conduction_edge_in_hse06_ev": 2.26}, {"from_charge": "−1", "to_charge": "0", "above_valence_edge_in_hse06_ev": 1.19, "below_conduction_edge_in_hse06_ev": 4.85}], "u_by_charge_in_hse06_ev": {"0": 0.26}, "states_in_hse06": [{"charge": "+1", "unpaired_electrons": 0, "lowest_of_the_charges_tried_at_fermi_levels": "below 5.16 eV", "formation_energy_in_r2scan_ev": -1.04, "correction_included_in_hse06_ev": 0.1, "bonds_of_the_added_Ta": "O at 1.80, O at 1.91, O at 1.97, O at 2.04, O at 2.13, O at 2.20 Å", "unpaired_electrons_tried_in_either_method": [0], "starts": {"HSE06": 1, "r²SCAN": 7}, "largest_force_ev_per_angstrom": 0.033, "relaxed_positions_of_atoms_that_moved_over_0.15_angstrom": {"O61": [2.92, 4.56, 4.31]}}, {"charge": "0", "unpaired_electrons": 1, "carriers": "on or beside the defect", "lowest_of_the_charges_tried_at_fermi_levels": "above 5.16 eV and below 5.42 eV", "formation_energy_in_r2scan_ev": 3.32, "bonds_of_the_added_Ta": "O at 1.89, O at 1.93, O at 2.06, O at 2.09, O at 2.15, O at 2.21 Å", "atoms_with_most_spin": [{"atom": "Ta108", "spin": 0.54}], "unpaired_electrons_tried_in_either_method": [1], "starts": {"HSE06": 1, "r²SCAN": 8}, "largest_force_ev_per_angstrom": 0.041, "relaxed_positions_of_atoms_that_moved_over_0.15_angstrom": {"O32": [4.49, 4.06, 6.71], "O66": [1.94, 4.86, 7.08]}}, {"charge": "−1", "unpaired_electrons": 0, "carriers": "on or beside the defect", "lowest_of_the_charges_tried_at_fermi_levels": "above 5.42 eV", "formation_energy_in_r2scan_ev": 7.8, "correction_included_in_hse06_ev": 0.11, "bonds_of_the_added_Ta": "O at 1.83, O at 1.91, O at 2.01, O at 2.03, O at 2.15, Si at 2.89 Å", "other_minima": [{"uncorrected_energy_over_this_in_hse06_ev": -0.3, "unpaired_electrons": 2, "carriers": "some trapped elsewhere in the film"}, {"uncorrected_energy_over_this_in_hse06_ev": 0.1, "unpaired_electrons": 0}], "unpaired_electrons_tried_in_either_method": [0, 2], "starts": {"HSE06": 3, "r²SCAN": 16}, "largest_force_ev_per_angstrom": 0.035, "relaxed_positions_of_atoms_that_moved_over_0.15_angstrom": {"Hf3": [9.71, 10.39, 7.54], "Hf4": [7.93, 3.37, 4.78], "Hf6": [2.06, 8.07, 2.59], "Hf7": [11.38, 1.9, 5.49], "Hf10": [7.24, 0.09, 4.9], "Hf11": [1.29, 1.58, 1.08], "Hf13": [11.25, 7.57, 7.22], "Hf14": [5.86, 5.2, 6.83], "Hf15": [1.49, 0.88, 7.89], "O18": [6.5, 9.39, 6.15], "O19": [5.35, -0.07, 6.06], "O20": [5.94, 5.33, 8.78], "O21": [7.29, 1.82, 10.62], "O22": [6.05, 10.05, 2.88], "O23": [10.65, 7.2, 11.38], "O24": [10.18, 7.18, 2.88], "O25": [0.4, 6.51, 8.62], "O26": [6.82, 6.8, 6.04], "O28": [9.86, 3.26, 5.91], "O29": [6.62, 1.96, 5.48], "O31": [1.97, 10.46, 8.6], "O32": [4.32, 3.84, 6.5], "O33": [4.57, 9.7, 8.2], "O44": [5.1, 0.81, 9.89], "O46": [4.94, 6.22, 3.52], "O48": [2.89, 7.99, 9.24], "O49": [2.77, 7.18, 4.48], "O51": [6.32, 4.52, 4.92], "O54": [0.71, 8.24, 1.17], "O55": [7.68, 8.09, 4.18], "O56": [1.26, 2.48, 6.56], "O57": [3.65, 9.09, 2.25], "O58": [7.29, 7.04, 2.0], "O59": [11.19, 0.48, 1.5], "O61": [1.25, 3.17, 4.27], "O63": [3.36, 1.35, 7.7], "O66": [1.91, 5.06, 6.69], "O67": [8.05, 4.93, 0.19], "O68": [8.51, 10.48, 3.74], "O69": [2.59, 6.16, 2.32], "O70": [0.62, 2.03, 9.24], "O72": [8.51, -0.05, 6.28], "O75": [2.76, 1.0, 10.99], "O77": [10.59, 2.46, 3.46], "O78": [10.94, 11.51, 4.6], "O80": [8.18, 11.38, 1.34], "O81": [11.2, 0.45, 7.17], "O82": [8.24, 1.55, 3.83], "O83": [1.73, 11.48, 5.27], "O84": [9.97, 4.42, 1.82], "O85": [8.52, 2.4, 1.25], "O86": [6.11, 2.43, 8.24], "O87": [11.44, 5.04, 3.71], "O88": [7.78, 4.13, 6.87], "O89": [2.22, 1.12, 2.72], "Si91": [7.59, 8.21, 5.82], "Si94": [9.32, 3.98, 7.33], "Si98": [3.2, 9.56, 9.14], "Si99": [4.52, 10.4, 2.54], "Si102": [3.38, 5.72, 3.68], "Si106": [2.96, 0.75, 4.08], "Si107": [10.66, 2.55, 9.7], "Ta108": [2.51, 3.73, 5.59]}}]}